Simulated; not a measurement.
{"formula": "MnSn3Te4", "space_group": "Cmmm", "property": "phonon spectrum", "method": {"name": "harmonic phonons by finite displacements in r²SCAN+rVV10", "program": "Our DFT code for the forces and phonopy 4.13 for the interpolation, with our own scripts for the force constants and sums", "known_error": "In our tests of r²SCAN, 11 of 136 crystals with a measured structure had an imaginary mode, and in 7 crystals whose lowest mode was at 20i to 73i cm⁻¹, VASP's lay within 9 cm⁻¹ of it."}, "notes": ["The force constants are from frozen waves at 8 distinct wavevectors, on a superlattice that is at least 8 Å across. One further wave was calculated apart, and the interpolation doesn't use it.", "Its magnetic state has less symmetry than its space group, as has any distortion that comes with it, which can split modes, and where it makes two kinds of one named point, the softer is listed.", "The electrons are smeared by 0.15 eV, which weakens any anomaly that comes from the Fermi surface.", "r²SCAN can invent an imaginary mode in a magnetic metal: in our test it gave a stable ferromagnet (hcp Co) a large one, in two programs.", "The k-points can move a metal's low modes far: in our tests a denser mesh raised one by half in one metal, and made a large imaginary one real in another.", "A negative frequency is an imaginary one.", "Wavevectors q are in the reciprocal axes of the conventional cell. After ≡ comes the shortest equivalent one.", "The values leave out spin–orbit coupling.", "The remaining notes are on the crystal's structure and ground state.", "r²SCAN+rVV10 can give a metal moments that are too large, or that the real one lacks, and can choose the wrong order."], "caution": "Some of these results are doubtful; see the notes after them.", "values": {"has_imaginary_modes": null, "highest_frequency_cm-1": 153, "optical_frequencies_at_gamma_cm-1": [38, 38, 46, 49, 53, 58, 74, 75, 78, 80, 86, 87, 87, 97, 103, 106, 112, 115, 118, 137, 138], "frequencies_at_zone_boundary_cm-1": {"q = (1, 0, 0) ≡ (0, 1, 0)": [31, 33, 37, 37, 44, 47, 54, 59, 67, 71, 73, 77, 82, 84, 85, 97, 98, 111, 112, 114, 115, 122, 124, 126], "q = (1, 0, 1/2)": [37, 38, 38, 43, 50, 54, 66, 68, 74, 75, 77, 84, 86, 90, 90, 94, 96, 104, 105, 111, 115, 118, 138, 139], "q = (1/2, 1/2, 0)": [41, 45, 47, 50, 55, 55, 60, 63, 65, 69, 72, 74, 82, 82, 103, 107, 108, 110, 110, 115, 119, 130, 141, 148], "q = (0, 0, 1/2)": [44, 46, 48, 50, 53, 54, 64, 64, 74, 80, 84, 84, 85, 90, 92, 94, 97, 101, 111, 114, 115, 116, 122, 125], "q = (1/2, 1/2, 1/2)": [46, 46, 55, 59, 60, 62, 65, 66, 66, 75, 79, 82, 86, 86, 92, 103, 107, 109, 110, 113, 120, 123, 129, 132]}, "dispersion_cm-1": {"(ζ, 0, 0)": {"ζ = 0": [0, 0, 0, 38, 39, 46, 49, 53, 58, 74, 75, 78, 80, 86, 87, 87, 97, 103, 106, 112, 115, 118, 137, 138], "ζ = 1/4*": [-25, 25, 35, 44, 46, 48, 54, 61, 68, 72, 74, 76, 87, 92, 93, 96, 100, 102, 103, 116, 116, 120, 142, 149], "ζ = 1/2": [28, 41, 45, 54, 56, 56, 60, 60, 65, 65, 73, 76, 78, 87, 94, 106, 109, 110, 110, 110, 117, 132, 139, 141], "ζ = 3/4*": [18, 42, 43, 43, 44, 46, 47, 63, 67, 70, 76, 84, 88, 89, 92, 96, 99, 103, 115, 117, 120, 126, 134, 140], "ζ = 1": [31, 33, 37, 37, 44, 47, 54, 59, 67, 71, 73, 77, 82, 84, 85, 97, 98, 111, 112, 114, 115, 122, 124, 126]}, "(0, ζ, 0)": {"ζ = 0": [0, 0, 0, 38, 39, 46, 49, 53, 58, 74, 75, 78, 80, 86, 87, 87, 97, 103, 106, 112, 115, 118, 137, 138], "ζ = 1/4*": [9, 11, 32, 39, 39, 46, 50, 61, 66, 73, 75, 75, 79, 85, 86, 92, 97, 102, 107, 109, 112, 116, 136, 136], "ζ = 1/2*": [18, 20, 39, 40, 47, 54, 56, 64, 69, 72, 74, 78, 80, 86, 88, 94, 97, 99, 106, 109, 112, 115, 131, 132], "ζ = 3/4*": [26, 28, 38, 39, 47, 53, 58, 59, 66, 73, 73, 77, 78, 85, 86, 97, 98, 105, 112, 113, 114, 120, 125, 127], "ζ = 1": [31, 33, 37, 37, 44, 47, 54, 59, 67, 71, 73, 77, 82, 84, 85, 97, 98, 111, 112, 114, 115, 122, 124, 126]}, "(0, 0, ζ)": {"ζ = 0": [0, 0, 0, 38, 39, 46, 49, 53, 58, 74, 75, 78, 80, 86, 87, 87, 97, 103, 106, 112, 115, 118, 137, 138], "ζ = 1/8*": [15, 28, 38, 48, 54, 55, 56, 57, 58, 76, 77, 80, 82, 83, 85, 86, 96, 101, 104, 109, 112, 117, 132, 134], "ζ = 1/4*": [29, 47, 55, 57, 64, 65, 66, 68, 71, 72, 77, 80, 84, 89, 92, 93, 96, 100, 103, 104, 104, 115, 118, 125], "ζ = 3/8*": [40, 51, 52, 56, 57, 58, 66, 68, 72, 78, 79, 85, 86, 87, 93, 95, 98, 105, 106, 109, 114, 115, 118, 118], "ζ = 1/2": [44, 46, 48, 50, 53, 54, 64, 64, 74, 80, 84, 84, 85, 90, 92, 94, 97, 101, 111, 114, 115, 116, 122, 125]}}, "density_of_states": {"bin_width_cm-1": 10, "percent_of_modes": [0, 0, 1, 2, 8, 13, 11, 10, 9, 11, 12, 10, 6, 3, 1, 0], "percent_imaginary": 0.5}, "mean_frequency_cm-1": null, "zero_point_energy_meV_per_atom": null, "vibrational_entropy_J_per_K_mol_atoms": null, "isochoric_heat_capacity_J_per_K_mol_atoms": null}, "structure": {"cell": {"a": 8.782, "b": 12.381, "c": 4.392}, "sites": [["Mn", "2a", 0, 0, 0], ["Sn", "2b", 0.5, 0, 0], ["Sn", "4f", 0.25, 0.25, 0.5], ["Te", "4h", 0.2316, 0, 0.5], ["Te", "4i", 0, 0.239, 0]], "relaxed_in": "r²SCAN+rVV10", "starting_structure": "a calculated one from the Alexandria database"}, "ground_state": {"method": "r²SCAN+rVV10", "program": "our DFT code", "energy_above_hull_meV_per_atom": 37, "magnetic_order": "antiferromagnetic"}, "notes_on_the_results": {"notes": ["It isn't settled whether any mode is imaginary. Although no mode is imaginary at the wavevectors that were calculated, the interpolation makes 0.5% of the modes between them imaginary, down to 31i cm⁻¹. Calculated directly at q = (1/2, 0, 0), where it gave 31i, the lowest mode is 28 cm⁻¹. At its other dips, calculated directly, the lowest mode is 42 cm⁻¹ at q = (1/2, 0, 1/2). The interpolation dips at q = (3/8, 1/8, 1/4) too, where there is no direct result.", "The zone's boundary is listed only where a wave doubles the cell. The softest mode there has 66% of its kinetic energy on Sn and 34% on Te, and moves the atoms mostly along a. Sn moves furthest.", "The sums over the modes don't count as values, since they need every mode to be real, which is in doubt. With every imaginary mode, which is 0.5% of all, taken as a real one of the same size, the sums over the zone give a mean frequency of 84 cm⁻¹, a zero-point energy of 15.6 meV per atom, and at 298 K an entropy of 49.4 and a heat capacity of 24.6 J/(K·mol of atoms).", "It's calculated as a metal, without LO–TO splitting, so if the real crystal has a gap, the top of each band of modes may be too low.", "The forces are those of its calculated antiferromagnetic order at 0 K.", "The dispersion's lines are in the reciprocal axes of the conventional cell, and run from Γ up to the wave that doubles the primitive cell. A point with * is interpolated, which is least sure for the lowest branches, and can make a real mode imaginary. On a superlattice under 10 Å across, a low mode with * can be off by half or more, as one was in our test of HfVGe. The moments make some equivalent directions unlike. Each line is only one of those, and its indices don't say which. Here the interpolation may well make the lowest modes too soft.", "The remaining notes are on the crystal's structure and ground state.", "The ground state's bands, in r²SCAN+rVV10, touch or overlap only slightly, and that functional can close a real gap."]}, "run_times": {"this_property": ["Our DFT code, r²SCAN+rVV10 single point, 92 runs (spin-polarised): from 34 s (16 atoms, 192 k-points) to 14 min (32 atoms, 96 k-points) on 16 vCPUs, summing to 4.6 h.", "phonopy, phonon spectrum and thermal properties from given force constants (8 atoms): 3 s on 4 vCPUs (AMD EPYC).", "phonopy, phonon density of states from given force constants (8 atoms): 2 s on 4 vCPUs (AMD EPYC).", "phonopy, phonon dispersion from given force constants (8 atoms): 2 s on 4 vCPUs (AMD EPYC).", "Together these used 74 vCPU-hours."]}}